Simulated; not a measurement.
{"formula": "CuSbS", "space_group": "Pmn2_1", "property": "relaxed structure and formation energy", "method": {"name": "r²SCAN", "program": "dft", "known_error": "On compounds other than oxides and halides in our tests, it missed measured formation enthalpies by 0.06 eV per atom and volumes by 1.6% on average. Its competing phases and elements may have used any of our builds. Put on one zero, their energies agreed within 0.13 meV per atom in nine of ten, but about one magnetic run in fifty ended in another state."}, "notes": ["A learned potential took the relaxation's first steps, and DFT finished it. No distortion of lower symmetry was looked for, except any that an order of spins or orbitals brings, so the crystal may be unstable against one.", "The values with spin–orbit coupling rest on a further run, with no atom moved. All the others leave it out.", "The hull is built from a list of measured and predicted phases of these elements, in the same method. Most of those were relaxed by a learned potential and then loosely by DFT, which in a few left the potential's cell as it was.", "In our tests the cohesive energies of 22 transition metals missed by 0.4 eV per atom on average, and a compound carries its elements' errors in proportion.", "The states at the Fermi level are averaged over about 0.1 eV.", "The formation energy is relative to fcc Cu, rhombohedral Sb and orthorhombic S₈."], "structure": {"cell": {"a": 3.663, "b": 5.183, "c": 6.215}, "sites": [["Cu", "2a", 0, 0.1975, 0], ["Sb", "2a", 0, 0.447, 0.3796], ["S", "2a", 0, 0.0665, 0.621]], "relaxed_in": "r²SCAN", "before_relaxation": {"source": "a calculated one from the Alexandria database", "space_group": "Pmn2_1", "cell": {"a": 3.704, "b": 5.178, "c": 6.243}, "sites": [["Cu", "2a", 0, 0.1904, 0], ["Sb", "2a", 0, 0.454, 0.3788], ["S", "2a", 0, 0.0651, 0.6215]]}}, "values": {"formation_energy_eV_per_atom": -0.136, "energy_above_hull_meV_per_atom": 105, "cohesive_energy_eV_per_atom": 3.27, "band_gap_eV": 0.0, "states_at_fermi_level_per_eV_per_atom": 0.35, "unenhanced_sommerfeld_coefficient_mJ_per_K2_per_mol_of_atoms": 0.81, "density_g_per_cm3": 6.12, "volume_Å3_per_atom": 19.67, "magnetic_order": "none", "formation_energy_with_spin_orbit_eV_per_atom": -0.135, "band_gap_with_spin_orbit_eV": 0.0, "states_at_fermi_level_with_spin_orbit_per_eV_per_atom": 0.35, "dimensions_of_bonding": 3, "is_polar": true, "nearest_neighbours_Å": {"Cu–S": 2.41, "Sb–S": 2.48}, "neighbours": {"Cu": "3 S (2 at 2.41 and 1 at 2.45 Å) and 3 Sb (1 at 2.69 and 2 at 2.70 Å)", "Sb": "1 S at 2.48 Å and 3 Cu (1 at 2.69 and 2 at 2.70 Å) [5 more S at 3.51 to 3.61 Å]", "S": "3 Cu (2 at 2.41 and 1 at 2.45 Å) and 1 Sb at 2.48 Å [SCu₃Sb tetrahedron, angles 99 to 117°]"}, "shortest_distances_of_other_pairs_Å": {"Sb–Sb": 3.65, "Cu–Cu": 3.66}, "lowest_mixture_of_other_formulas": [{"formula": "Cu9Sb4S12", "space_group": "R3", "share_of_atoms": 0.694, "formation_energy_eV_per_atom": -0.347, "structure_is_by_analogy": true}, {"formula": "Sb", "share_of_atoms": 0.222}, {"formula": "Cu", "share_of_atoms": 0.083}], "energy_above_that_mixture_meV_per_atom": 105}, "notes_on_the_results": {"notes": ["Through its 3 S, Cu shares corners with 6 Cu (Cu–S–Cu 99 to 117°). That count leaves out Sb.", "Another structure of this formula, one built by analogy in space group Pnma, lies 66 meV per atom below the crystal. That structure has a formation energy of −0.201 eV per atom and 22.4 Å³ per atom, and is listed with 12 atoms in its primitive cell. On its own mesh of k-points, that structure's gap is zero in r²SCAN.", "No lower state came from starting with parallel spins."]}, "run_times": {"relaxation_and_ground_state": ["The learned potential PET-MAD, first guess at the structure, which DFT may not use (6 atoms): 16 s on 4 vCPUs (AMD EPYC).", "r²SCAN single point, 5 runs (6 atoms): from 9 s (280 k-points, light settings) to 23 s (280 k-points, spin-polarised, light settings) on 4 vCPUs (AMD EPYC), summing to 77 s.", "r²SCAN relaxation (6 atoms, 320 k-points, 13 steps): 50 s on 4 vCPUs (AMD EPYC).", "r²SCAN relaxation (6 atoms, 756 k-points, 7 steps): 17 s on 16 vCPUs (AMD EPYC).", "r²SCAN single point with band energies (6 atoms, 360 k-points, bands at 315 k-points): 9 s on 16 vCPUs (AMD EPYC).", "r²SCAN single point with density of states (6 atoms, 192 k-points, 1,536-point k-mesh for the density of states): 14 s on 4 vCPUs (AMD EPYC).", "r²SCAN+SOC single point with density of states (6 atoms, 192 k-points, 1,536-point k-mesh for the density of states): 28 s on 16 vCPUs (AMD EPYC).", "Together these used 25 vCPU-minutes."]}}